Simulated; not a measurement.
{"formula": "La2FeGaO6", "space_group": "P2_1/c", "property": "electric field gradients and quadrupole couplings", "method": {"name": "r²SCAN+U (U = 2.5 eV on Fe)", "program": "dft", "known_error": "In our tests on 74 crystals, none a known magnet or with a U, 83 quadrupole couplings lay typically 10% from the measured ones, but small ones can be far off, and in four salts with nearly degenerate d orbitals Fe's Mössbauer splittings were mostly 1.6 to 3 times too large."}, "notes": ["The gradients are for atoms at rest. Vzz is the tensor's principal value of largest size. A coupling is the size of eQVzz/h, for the isotope's tabulated quadrupole moment Q (Stone, IAEA, INDC(NDS)-0833, 2021). A site's number counts its element's sites in the structure's order.", "The remaining notes are on the crystal's structure and ground state.", "In our tests on oxides, the gap in r²SCAN with a U missed measured ones by 0.5 eV on average, and was about as often too wide as too narrow.", "r²SCAN+U can choose the wrong magnetic order, or give one to a crystal that really has none."], "values": {"sites": {"La": {"Vzz_1e21_V_per_m2": -11.2, "asymmetry": 0.27, "isotope": "139La", "quadrupole_coupling_size_MHz": 55.8, "highest_NQR_line_MHz": 11.9}, "Fe": {"Vzz_1e21_V_per_m2": -0.5, "asymmetry": 0.45}, "Ga": {"Vzz_1e21_V_per_m2": -0.54, "asymmetry": 0.32, "isotope": "69Ga", "quadrupole_coupling_size_MHz": 2.23, "highest_NQR_line_MHz": 1.13}, "O1": {"Vzz_1e21_V_per_m2": 4.58, "asymmetry": 0.25, "isotope": "17O", "quadrupole_coupling_size_MHz": 2.84, "highest_NQR_line_MHz": 0.841}, "O2": {"Vzz_1e21_V_per_m2": 4.58, "asymmetry": 0.32, "isotope": "17O", "quadrupole_coupling_size_MHz": 2.84, "highest_NQR_line_MHz": 0.835}, "O3": {"Vzz_1e21_V_per_m2": 4.54, "asymmetry": 0.33, "isotope": "17O", "quadrupole_coupling_size_MHz": 2.81, "highest_NQR_line_MHz": 0.825}}}, "structure": {"cell": {"a": 5.545, "b": 5.55, "c": 9.595, "beta": 125.24}, "sites": [["La", "4e", 0.2567, 0.0281, 0.7502], ["Fe", "2a", 0, 0, 0], ["Ga", "2d", 0.5, 0, 0.5], ["O", "4e", 0.178, 0.0131, 0.2522], ["O", "4e", 0.262, 0.7172, 0.0397], ["O", "4e", 0.3224, 0.2211, 0.0398]], "relaxed_in": "r²SCAN+U (U = 2.5 eV on Fe)", "starting_structure": "a calculated one from the Materials Project"}, "ground_state": {"method": "r²SCAN+U", "program": "dft", "energy_above_hull_meV_per_atom": 11, "magnetic_order": "antiferromagnetic"}, "notes_on_the_results": {"notes": ["By Löwdin's projections, Ga's p orbital along the axis of Vzz holds 0.47 electrons, and the two across it 0.47 each on average. These counts move charge from anions to cations, so they compare only between sites with like neighbours, and to about 0.03 electron. In our tests an imbalance of under 0.2 electron followed the gradient poorly.", "The gradients are those of the magnetic state, whose order, uneven filling of the orbitals or slight distortion can give a site a gradient or an asymmetry that the structure's symmetry forbids. Where it makes a site's atoms differ, the largest is given. Vzz runs from −0.54 to −0.49 at Ga. An NQR line leaves out the hyperfine field of that order, which would split it."]}, "run_times": {"this_property": ["r²SCAN+U single point with electric field gradients (40 atoms, 96 k-points, spin-polarised): 1.7 min on 16 vCPUs (AMD EPYC).", "r²SCAN+U single point (40 atoms, 96 k-points, spin-polarised): 2.9 min on 16 vCPUs (AMD EPYC).", "Together these used 73 vCPU-minutes."]}}